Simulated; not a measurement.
{"formula": "Ga2S3", "space_group": "Imm2", "property": "point defect", "of": {"defect": "F on S's site", "site": ["S", "2a", 0, 0, 0.2434]}, "method": {"name": "r²SCAN supercell at one k-point, searched from several starting structures in PBEsol, corrected for its size, and set against HSE06's band edges", "program": "VASP 6.6.1, with our DFT code for the band edges and the permittivity, and pydefect 0.10.1 for the correction"}, "notes": ["The remaining notes are on the crystal's structure and ground state.", "The gap in r²SCAN is typically 20 to 30% too narrow, by our tests."], "caution": "Some of these results are doubtful; see the notes after them.", "values": {"host_band_gap_eV": 2.58, "stable_charges": [1, 0, -1, -3], "transition_levels": [{"charges": "+1/0", "above_valence_band_eV": 1.58, "below_conduction_band_eV": 1.0, "kind": "electron localised at the defect"}, {"charges": "0/-1", "above_valence_band_eV": 1.58, "below_conduction_band_eV": 1.0}, {"charges": "-1/-3", "above_valence_band_eV": 2.51, "below_conduction_band_eV": 0.08}], "formation_energy_with_fermi_level_at_valence_band_top_eV": {"+1": -0.43, "0": 1.15, "-1": 2.73, "-2": 5.35, "-3": 7.75}, "formation_energy_with_fermi_level_in_mid_gap_eV": 0.86, "growth_for_these_energies": {"favours_the_defect": "most", "chemical_potentials_from_elements_at_0_K_eV": {"F": -3.67, "S": -0.94}, "in_equilibrium_with": ["solid GaF₃ from the Materials Project", "solid GaS from the Materials Project"]}, "unpaired_electrons": {"+1": 0, "0": 1, "-1": 0, "-3": 0}, "capture_of_a_carrier": {"charge_before": 0, "captures": "hole", "zero_phonon_line_eV": 1.58, "relaxation_energy_eV": 1.05, "mean_phonon_energy_meV": 31, "huang_rhys_factor": 33.8, "classical_barrier_to_nonradiative_capture_eV": 0.07, "emission_peak_if_radiative_eV": null, "emission_width_at_300_K_eV": null}}, "structure": {"cell": {"a": 3.677, "b": 11.139, "c": 5.365}, "sites": [["Ga", "4d", 0, 0.1592, 0], ["S", "2a", 0, 0, 0.2434], ["S", "4d", 0, 0.3337, 0.236]], "relaxed_in": "r²SCAN", "starting_structure": "a calculated one from the Alexandria database"}, "ground_state": {"method": "r²SCAN", "program": "our DFT code", "energy_above_hull_meV_per_atom": 0, "magnetic_order": "none"}, "notes_on_the_results": {"notes": ["Charges from +1 to −3 were calculated, in a supercell of 50 atoms whose images lie 11.1 Å apart. There, at one mean-value k-point, away from Γ, VASP relaxed 19 defect structures with PBEsol, and then, with r²SCAN, the best at each charge that the defect held. A relaxation stops, often at its first step in the second functional, once it is predicted to gain under 4 meV more in the first or 8 meV in the second, and that gain is counted. One that runs out of steps may have up to 50 meV left. The size correction (after Kumagai and Oba) uses a static permittivity of 7.8 to 11.1 by axis. Of two sites it is on the one that is lowest at a charge of +1, by 1.12 eV in PBEsol. Its other charges were started only there, and on another site its levels may differ.", "Aligned by the mean electrostatic potential, HSE06's valence-band top lies 0.43 eV below r²SCAN's, and its conduction-band bottom 0.20 eV above r²SCAN's, whose gap is 1.95 eV with the supercell's settings. Unless it is said below, a deep level stays put while those edges move, so its depth changes by that edge's shift.", "At the level (+1/0) the electron is localised on a single Ga (one with 1 F and 3 S neighbours). Its energy is taken from the orbital that it fills, in the distorted cell with that orbital empty, since r²SCAN would spread it out, and moves with the conduction-band bottom from r²SCAN to HSE06. The level (−1/−3) takes more than one electron at once (negative U), and there the charge −2 lies 0.11 eV higher.", "At a charge of +1, it has 2 Ga at 1.94 Å, where S had 2 Ga at 2.20 Å, and lies 0.9 Å off the site. At a charge of −1, it has 1 Ga at 1.84 Å, where S had 2 Ga at 2.20 Å (of which 1 Ga is now 2.90 Å away), and lies 1.1 Å off the site. At a charge of −3, it has 2 Ga at 2.05 to 2.18 Å, where S had 2 Ga at 2.20 Å (of which 1 Ga is now 3.57 Å away), and lies 2.2 Å off the site, and one Ga atom has moved 1.7 Å towards the defect's site. At a charge of 0 the defect has the localised electron. 44% of its orbital is on one Ga, with 32% in all on three S and 7% on one F nearby. The Ga's bond to F, of 1.94 Å, lengthens by 0.21 Å, and its 3 bonds to S, of 2.28 Å, lengthen by 0.16 Å. The Ga moves 0.29 Å relative to those neighbours.", "At a charge of 0 the defect can capture a hole from the valence-band top, which frees 1.58 eV. The atoms then move, by 5.1 amu^½ Å in mass-weighted distance, and give 1.05 eV to phonons, so the emission peaks at 0.53 eV. Of that relaxation, 0.12 eV is the correction for the cell's size, mostly for the ions' polarisation beyond it. The motion and its forces are only those within the cell. By the forces that set off that motion, the phonons' mean energy is 31 meV, and so the Huang–Rhys factor is 34. That makes the band 0.43 eV wide at half its height in the cold, and 0.58 eV at 300 K. The two states' parabolas cross 0.07 eV up, which is the classical barrier to capture without light. Any error in HSE06's gap passes into these energies. Stiff modes rule the phonons' mean energy, so the Huang–Rhys factor is a lower bound. By these energies so much of what the capture frees goes to phonons that it would hardly give light, so its peak and width are only for information. In our tests in GaN, this method's emission peaks were 0.15 to 0.9 eV too low.", "That near the conduction-band bottom, and at so high a charge, (−1/−3) may not lie in the gap at all, given the error of the correction for the cell's size.", "F₂ is taken as no richer than at 1000 K and 1 bar, and all else is at 0 K. With the Fermi level less than 0.43 eV above the valence-band top its energy is below zero, so it would form until it had pushed the Fermi level back.", "The size correction reaches 1.7 eV, so the energy at a charge of −3 is less sure. The level (−1/−3) lies inside r²SCAN's own conduction band, and would leave the gap if it moved with that edge to HSE06's. The charge 0 is stable by only 0.01 eV, which is within this method's error, so it may not be stable at all. At a charge of −3 it has moved so far that it is really an interstitial beside a vacancy. Only the nearest neighbours are listed, so longer bonds may be left out. HSE06 often makes so wide a gap too narrow, by a few tenths of an eV or, in the widest, by over 2 eV, so levels may lie further from one edge or both than is given, and one just inside the true gap may be missed. The edges' error also passes into the formation energies of charged states, and of those with a shallow or localised carrier.", "Another form of this crystal is 3 meV per atom lower, so this one may be unstable to a distortion that this supercell can't hold."], "on_the_method": {"known_error": "Twenty donors' levels were 0.15 eV from measured ones on average, but the seven deeper than 0.1 eV were 0.4 off and the worst 1.4; formation energies were 0.5 eV off for Schottky and Frenkel pairs, nearly all in halides, and a like calculation of neutral oxygen vacancies was 0.8 eV off."}}, "run_times": {"this_property": ["Our DFT code, r²SCAN single point (5 atoms, 72 k-points): 5 s on 4 vCPUs (AMD EPYC).", "Our DFT code, HSE06 single point with band energies (5 atoms, 72 k-points, bands at 2 k-points): 21 s on 16 vCPUs (AMD EPYC).", "Our DFT code, r²SCAN single point with band energies (5 atoms, 243 k-points, bands at 4 k-points): 7 s on 4 vCPUs (AMD EPYC).", "Our DFT code, r²SCAN DFPT Γ-point phonons, permittivity and Born charges with their ground state (5 atoms, 128 k-points, further k-points of its own for the field's response): 19 s on 16 vCPUs (AMD EPYC).", "pydefect, finite-size charge corrections, 23 runs: 2 to 3 s each on 4 vCPUs, summing to 55 s.", "Its runs, timed or not, include those on the perfect crystal, and any on an element, but not those behind its hull of competing phases."]}}